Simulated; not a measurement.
{"formula": "Ba2GeSb4S10", "space_group": "P4_2/mbc", "property": "point defect", "of": {"defect": "Ba on Sb's site", "site": ["Sb", "8h", 0.039, 0.845, 0]}, "method": {"name": "r²SCAN+rVV10 supercell at one k-point, searched from several starting structures in PBEsol, corrected for its size, and set against HSE06's band edges", "program": "VASP 6.6.1, with our DFT code for the band edges and the permittivity, and pydefect 0.10.1 for the correction"}, "notes": ["Charges from +1 to −1 were calculated, in a supercell of 68 atoms whose images lie 11.4 Å apart. There, at one mean-value k-point, away from Γ, VASP relaxed eleven defect structures with PBEsol, and then, with r²SCAN+rVV10, the best at each charge that the defect held. A relaxation stops, often at its first step in the second functional, once it is predicted to gain under 4 meV more in the first or 8 meV in the second, and that gain is counted. One that runs out of steps may have up to 50 meV left. The size correction (after Kumagai and Oba) uses a static permittivity of 18 to 26 by axis. Of two sites it is on the one that is lowest at a charge of −1, by 0.06 eV in PBEsol. Its other charges were started only there, and on another site its levels may differ.", "This Ba has no valence electron left to give once the defect's charge is −1, so at +1 the further holes are on the host's atoms. Only the nearest neighbours are listed, so longer bonds may be left out.", "The remaining notes are on the crystal's structure and ground state.", "The gap in r²SCAN+rVV10 is typically 20 to 30% too narrow, by our tests."], "caution": "Some of these results are doubtful; see the notes after them.", "values": {"host_band_gap_eV": 1.85, "stable_charges": [1, -1], "transition_levels": [{"charges": "+1/-1", "above_valence_band_eV": 0.32, "below_conduction_band_eV": 1.53}], "formation_energy_with_fermi_level_at_valence_band_top_eV": {"+1": 0.99, "-1": 1.63}, "formation_energy_with_fermi_level_in_mid_gap_eV": 0.71, "growth_for_these_energies": {"favours_the_defect": "most", "chemical_potentials_from_elements_at_0_K_eV": {"Ba": -5.41, "Sb": -0.85}, "in_equilibrium_with": ["elemental S", "solid BaSb₂S₄ from the Materials Project", "solid Ba₂GeS₄ (structure by analogy)"]}, "opposite_growth": {"chemical_potentials_from_elements_at_0_K_eV": {"Ba": -5.04, "Sb": 0.0}, "in_equilibrium_with": ["elemental Sb", "solid Sb₂S₃ from the Materials Project", "solid BaGe₂S₅ from the Materials Project"], "adds_to_formation_energy_eV": 0.48}}, "structure": {"cell": {"a": 11.393, "c": 13.569}, "sites": [["Ba", "8g", 0.2334, 0.7334, 0.25], ["Ge", "4b", 0, 0, 0.25], ["Sb", "8h", 0.039, 0.845, 0], ["Sb", "8h", 0.1309, 0.4126, 0], ["S", "8h", 0.2306, 0.7437, 0], ["S", "16i", 0.0192, 0.1531, 0.3492], ["S", "16i", 0.021, 0.3185, 0.1335]], "relaxed_in": "r²SCAN+rVV10", "starting_structure": "a measured one from the Crystallography Open Database"}, "ground_state": {"method": "r²SCAN+rVV10", "program": "our DFT code", "energy_above_hull_meV_per_atom": 0, "magnetic_order": "none"}, "notes_on_the_results": {"notes": ["Aligned by the mean electrostatic potential, HSE06's valence-band top lies 0.27 eV below r²SCAN+rVV10's, and its conduction-band bottom 0.18 eV above r²SCAN+rVV10's, whose gap is 1.41 eV with the supercell's settings. These values leave out spin–orbit coupling, which hardly changes the ground state's gap. Unless it is said below, a deep level stays put while those edges move, so its depth changes by that edge's shift.", "The level (+1/−1) takes more than one electron at once (negative U), and there the charge 0 lies 0.16 eV higher with its hole self-trapped (and its self-interaction taken out).", "At a charge of −1, it has 8 S at 3.14 to 3.30 Å, 2 Sb at 3.48 to 3.68 Å and 2 Ge at 3.77 Å, where Sb had 5 S at 2.47 to 2.88 Å, 2 Sb at 3.52 to 3.64 Å and 2 Ge at 3.85 Å, and lies 0.5 Å off the site. At a charge of +1, it has 8 S at 3.08 to 3.27 Å, 2 Sb at 3.48 to 3.72 Å and 1 Ge at 3.67 Å, where Sb had 5 S at 2.47 to 2.88 Å, 2 Sb at 3.52 to 3.64 Å and 1 Ge at 3.85 Å, and lies 0.8 Å off the site, and one S atom has moved 1.2 Å off its site, and two S have formed a bond of 2.09 Å.", "The following capture's numbers are only for information, and aren't settled, since one of its two states is never stable. At a charge of 0 the defect can capture an electron from the conduction-band bottom, which frees 1.70 eV. The atoms then move, by 5.5 amu^½ Å in mass-weighted distance, and give 0.88 eV to phonons, so the emission peaks at 0.81 eV. Of that relaxation, 0.17 eV is the correction for the cell's size, mostly for the ions' polarisation beyond it. The motion and its forces are only those within the cell. By the forces that set off that motion, the phonons' mean energy is 25 meV, and so the Huang–Rhys factor is 36. That makes the band 0.35 eV wide at half its height in the cold, and 0.52 eV at 300 K. The two states' parabolas cross 0.19 eV up, which is the classical barrier to capture without light. Any error in HSE06's gap passes into these energies. This capture is at the level (0/−1), 0.16 eV above the valence-band top and 1.70 eV below the conduction-band bottom. That isn't among the levels above, since the state at a charge of 0 misses being stable by 0.16 eV where it comes nearest. In that state the hole traps itself. It is shared by two S, which close from 3.45 to 3.00 Å and hold 45% and 37% of its orbital.", "With the Fermi level at the valence-band top, the formation energy is 1.48 eV at a charge of 0. By these runs that charge is never stable.", "With the Fermi level less than 0.22 eV below the conduction-band bottom its energy is below zero, so it would form until it had pushed the Fermi level back."], "on_the_method": {"known_error": "This sort of defect wasn't checked systematically, but donors' levels deeper than 0.1 eV were 0.4 eV from measured ones on average, and anion vacancies' 0.6 eV; formation energies were 0.5 eV off for Schottky and Frenkel pairs, nearly all in halides, and a like calculation of neutral oxygen vacancies was 0.8 eV off."}}, "run_times": {"this_property": ["Our DFT code, r²SCAN single point, 2 runs (68 atoms): 13 s (8 k-points) and 27 s (36 k-points) on 16 vCPUs (AMD EPYC).", "Our DFT code, r²SCAN single point with band energies, 3 runs (68 atoms): from 19 s (8 k-points, bands at 3 k-points) to 44 s (8 k-points, bands at 21 k-points) on 16 vCPUs (AMD EPYC), summing to 94 s.", "Our DFT code, HSE06 single point (68 atoms, 2 k-points): 6.5 min on 32 vCPUs (AMD EPYC).", "Our DFT code, r²SCAN DFPT Γ-point phonons, permittivity and Born charges with their ground state (68 atoms, 3×3×3 k-mesh, further k-points of its own for the field's response): 12 min on 16 vCPUs (AMD EPYC).", "pydefect, finite-size charge corrections, 15 runs: 2 to 4 s each on 4 vCPUs, summing to 38 s.", "Its runs, timed or not, include those on the perfect crystal, and any on an element, but not those behind its hull of competing phases."]}}